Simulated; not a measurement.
{"material": "P6₃/mcm Nb₅N₆(0001) on Cmcm ScGe₂(010)", "family": "joints between two conductors", "design": {"substrate": "ScGe2", "film": "Nb5N6", "fit": 1}, "method": "One abrupt interface between two stoichiometric slabs in vacuum, at 0 K, with the film strained to the substrate. Indices are on the axes of each space group's standard setting. Each crystal was relaxed beforehand in r²SCAN+rVV10 in VASP. The learned potential PET-MAD ranked its faces and endings, and with D3 chose the arrangement, and but for magnetic metals and some other magnets set the film's thinning and inner displacements and each slab's far face, which DFT holds as they are. r²SCAN+rVV10 in our DFT code (PAW, 480 eV, dipole correction) relaxed up to 6 Å on each side of the interface, and the same atoms of each slab alone, for up to three pairs of endings. The values are those of the pair with the highest work of separation less the cost of its two cuts, which is the potential's less what the bare slabs gain in DFT.", "check_against_measurements": {"summary": "The works were compared with published values for 30 pairs. The 6 pairs of solid elements, whose values rest on estimated surface energies, were 0.27 J/m² off (root mean square), but the 24 of a metal on a carbide, nitride or boride, mostly measured as liquid drops and then raised by 28% (the median by which the solid metals' calculated surface energies exceed their liquids' measured surface tensions), were 1.3 J/m² too high on average, and their differences hardly beat predicting none (1.15 against 1.26 J/m²). The work functions of 41 faces, nearly all of elements, were 0.31 eV off, and 0.11 eV too low on average. Works between other compounds, and the distance, are unchecked. About a fifth of the library was added after this comparison: most of its magnets, ordered alloys and semimetals, every crystal of over 24 atoms, and those with Pr, Nd or a noble gas.", "properties": {"work of separation": {"bar": "missed, with an error in a change of 1.18 J/m², against a bar of 0.45 and 1.44 for predicting no change", "least_change_taken_as_resolved": "1.45 J/m²"}, "contact potential": {"bar": "missed, with an error in a change of 0.41 eV, against a bar of 0.30 and 0.82 for predicting no change", "least_change_taken_as_resolved": "0.45 eV"}}}, "warnings": ["Nothing tests how far the two crystals would react in time, or whether this interface could be grown. Other faces, endings or oxygen contents can give very different values."], "substrate": {"formula": "ScGe2", "space_group": "Cmcm", "lattice_lengths_A": [3.868, 14.955, 3.777], "face": "(010)", "cells_in_the_ending": 1, "outer_planes_before_relaxing": "Ge₂, Sc at 2.2 Å, Ge at 2.9 Å", "on_the_relaxed_bare_face": "each element's outermost atom lies at a depth of 0.0 Å for Ge and 2.3 Å for Sc", "bare_work_function_eV": 5.13}, "film": {"formula": "Nb5N6", "space_group": "P6_3/mcm", "lattice_lengths_A": [5.2, 5.2, 10.387], "face": "(0001)", "cells_in_the_ending": 1, "outer_planes_before_relaxing": "Nb, N₃ at 1.3 Å, Nb₃ at 2.6 Å (the cut goes through a plane of Nb₂, and leaves it partly filled, with Nb)", "on_the_relaxed_bare_face": "each element's outermost atom lies at a depth of 0.0 Å for Nb and 0.9 Å for N", "note": "The lattice lengths are the unstrained crystal's, and the bare levels the strained film's.", "bare_work_function_eV": 3.47}, "fit": "3 cells of Nb₅N₆(0001) on 5 of ScGe₂(010), with [11-20] along [101], in 73.1 Å² and 159 atoms; the film is strained by +4.3% and −0.3% in the plane and −1.3% along its normal", "values": {"work_of_separation_J_per_m2": 2.55, "shortest_distance_across_A": 2.73, "contact_potential_eV": -1.66}, "standard_errors": {"work_of_separation_J_per_m2": 0.24, "contact_potential_eV": 1.14, "shortest_distance_across_A": 0.29}, "definitions": {"work_of_separation_J_per_m2": "The energy to part the interface into two relaxed slabs, with the film still strained.", "shortest_distance_across_A": "The shortest distance between an atom of the substrate and one of the film.", "contact_potential_eV": "The film's work function less the substrate's, on the bare faces that join.", "standard_errors": "Rough allowances for tied endings, a field in a slab, charge in r²SCAN's bands or a semimetal's gap on the k-mesh. They aren't statistical, and leave out the method's own error."}, "search": ["the learned potential PET-MAD, with D3's dispersion, relaxed 32 placings of 2 pairs of endings, and has a work of separation of 2.48 J/m² for this one", "ScGe₂ ends, before relaxing and in one cell of its face, in Ge₂, Sc at 2.2 Å, Ge at 2.9 Å", "Nb₅N₆ ends, before relaxing and in one cell of its face, in Nb, N₃ at 1.3 Å, Nb₃ at 2.6 Å (the cut goes through a plane of Nb₂, and leaves it partly filled, with Nb)"], "other_endings": ["in the same DFT with ScGe₂ ending in Sc, Ge at 0.7 Å, Ge at 2.4 Å, which ranks 0.47 J/m² behind: contact potential +0.62 eV and work of separation 2.07 J/m², with a bare work function of 2.86 eV for ScGe₂ and N–Sc nearest across (its joined cell's furthest atom, of Sc, moved 2.58 Å; less sure, for a rearranged joined cell and the start of a reaction or of mixing)", "another pair of endings ties with the first, in this ranking or in the potential's alone, so its values could have come first"], "bonding": "shortest distance across 2.73 Å (Nb–Ge, the film's atom first); contacts within 1.17 times their covalent radii and 0.7 Å of both atoms' shortest: Nb–Ge 13.7 per nm² at 2.73–3.14 Å", "structure": {"cell_A": [[3.777, 3.868, 0.0], [-11.332, 7.736, 0.0], [0.0, 0.0, 43.2]], "symbols": "Sc Ge Ge Sc Ge Ge Sc Ge Ge Sc Ge Ge Sc Ge Ge Sc Ge Ge Sc Ge Ge Sc Ge Ge Sc Ge Ge Sc Ge Ge Sc Ge Ge Sc Ge Ge Sc Ge Ge Sc Ge Ge Sc Ge Ge Sc Ge Ge Sc Ge Ge Sc Ge Ge Sc Ge Ge Sc Ge Ge Nb N N N Nb Nb Nb N N N Nb Nb N N N Nb Nb Nb N N N Nb Nb N N N Nb Nb Nb N N N Nb Nb N N N Nb Nb Nb N N N Nb Nb N N N Nb Nb Nb N N N Nb Nb N N N Nb Nb Nb N N N Nb Nb N N N Nb Nb Nb N N N Nb Nb N N N Nb Nb Nb N N N Nb Nb N N N Nb Nb Nb N N N Nb", "substrate_atoms": 60, "positions_from_the_learned_potential_A": [[-4.73, 7.74, 6.88], [-6.62, 9.67, 7.1], [-4.72, 9.67, 8.94], [-10.39, 7.73, 9.67], [-6.61, 9.67, 11.82], [-8.5, 7.74, 11.86], [-8.5, 5.8, 14.05], [-6.61, 7.74, 14.74], [-8.5, 7.73, 16.46], [-6.62, 9.67, 17.1], [-10.39, 7.7, 19.41], [-4.75, 9.64, 19.28], [-0.95, 3.87, 6.88], [-2.84, 5.8, 7.1], [-0.95, 5.8, 8.94], [-2.84, 7.73, 9.67], [-2.83, 5.8, 11.82], [-4.72, 3.87, 11.86], [-0.94, 5.8, 14.05], [-2.83, 3.87, 14.74], [-4.72, 3.86, 16.41], [-2.83, 5.8, 17.03], [-2.87, 7.74, 19.25], [-0.95, 5.8, 19.35], [-4.73, 3.87, 6.88], [-6.62, 5.8, 7.1], [-4.72, 5.8, 8.94], [-6.61, 7.73, 9.67], [-6.61, 5.8, 11.82], [-4.72, 7.74, 11.86], [-4.72, 5.8, 14.05], [-2.83, 7.74, 14.74], [-4.72, 7.73, 16.4], [-6.59, 5.77, 17.11], [-6.57, 7.74, 19.21], [-4.75, 5.78, 19.32], [-8.5, 7.74, 6.88], [0.94, 1.93, 7.1], [-8.5, 9.67, 8.94], [0.94, 3.86, 9.67], [0.94, 1.93, 11.82], [2.83, 3.87, 11.86], [-8.5, 9.67, 14.05], [-10.39, 7.74, 14.74], [2.84, 3.87, 16.43], [0.95, 1.94, 17.14], [0.91, 3.85, 19.22], [-8.48, 9.64, 19.46], [2.83, 3.87, 6.88], [0.94, 5.8, 7.1], [-0.95, 1.93, 8.94], [-2.84, 3.86, 9.67], [0.94, 5.8, 11.82], [-0.94, 3.87, 11.86], [-0.94, 1.93, 14.05], [0.94, 3.87, 14.74], [-0.95, 3.87, 16.4], [0.92, 5.82, 17.11], [-2.86, 3.9, 19.34], [-0.93, 2.01, 19.25], [-8.02, 7.32, 36.32], [-6.81, 8.54, 35.46], [-7.62, 5.67, 35.45], [-9.64, 7.75, 35.45], [-6.29, 6.87, 34.11], [-8.43, 9.11, 34.12], [-5.56, 9.86, 34.13], [-9.65, 7.79, 32.82], [-6.77, 8.57, 32.82], [-7.64, 5.62, 32.82], [-5.08, 8.21, 31.57], [-8.02, 7.3, 31.56], [-8.47, 9.0, 30.31], [-6.34, 6.96, 30.32], [-5.46, 9.9, 30.32], [-6.76, 8.66, 29.0], [-9.73, 7.73, 29.0], [-7.55, 5.61, 29.0], [-6.34, 6.96, 27.68], [-5.46, 9.9, 27.68], [-8.47, 9.0, 27.68], [-8.02, 7.29, 26.43], [-5.08, 8.22, 26.42], [-6.75, 8.56, 25.18], [-7.64, 5.61, 25.17], [-9.64, 7.79, 25.21], [-6.28, 6.88, 23.84], [-8.43, 9.11, 23.9], [-5.55, 9.87, 23.85], [-9.65, 7.77, 22.63], [-6.83, 8.55, 22.57], [-7.62, 5.73, 22.55], [-8.09, 7.38, 21.53], [-2.98, 6.03, 36.32], [-1.77, 7.25, 35.46], [-2.59, 4.38, 35.45], [-4.61, 6.46, 35.45], [-1.25, 5.58, 34.11], [-3.4, 7.82, 34.12], [-4.3, 4.7, 34.13], [-4.61, 6.5, 32.82], [-1.74, 7.28, 32.82], [-2.6, 4.34, 32.82], [-3.83, 3.05, 31.57], [-2.98, 6.01, 31.56], [-3.43, 7.72, 30.31], [-1.31, 5.67, 30.32], [-4.2, 4.74, 30.32], [-1.73, 7.37, 29.0], [-4.69, 6.44, 29.0], [-2.51, 4.32, 29.0], [-1.31, 5.67, 27.68], [-4.2, 4.74, 27.68], [-3.43, 7.71, 27.68], [-2.98, 6.02, 26.42], [-3.84, 3.06, 26.43], [-1.73, 7.28, 25.17], [-2.61, 4.34, 25.19], [-4.61, 6.52, 25.16], [-1.25, 5.58, 23.86], [-3.39, 7.82, 23.83], [-4.29, 4.71, 23.84], [-4.57, 6.46, 22.56], [-1.77, 7.24, 22.56], [-2.56, 4.38, 22.59], [-2.97, 6.0, 21.49], [2.05, 4.74, 36.32], [-0.51, 2.09, 35.46], [2.45, 3.09, 35.45], [0.43, 5.17, 35.45], [0.01, 0.42, 34.11], [-2.14, 2.67, 34.12], [0.74, 3.41, 34.13], [0.43, 5.21, 32.82], [-0.48, 2.12, 32.82], [2.43, 3.05, 32.82], [1.21, 1.77, 31.57], [2.05, 4.72, 31.56], [-2.17, 2.56, 30.31], [-0.05, 0.52, 30.32], [0.84, 3.45, 30.32], [-0.47, 2.21, 29.0], [0.34, 5.15, 29.0], [2.52, 3.03, 29.0], [-0.05, 0.52, 27.68], [0.84, 3.45, 27.68], [-2.17, 2.55, 27.68], [2.05, 4.73, 26.44], [1.21, 1.77, 26.44], [-0.47, 2.13, 25.21], [2.43, 3.04, 25.22], [0.42, 5.22, 25.18], [0.01, 0.43, 23.92], [-2.13, 2.66, 23.87], [0.74, 3.41, 23.88], [0.48, 5.16, 22.57], [-0.51, 2.07, 22.6], [2.46, 3.09, 22.62], [2.08, 4.7, 21.58]], "relaxed_positions_A": [[-4.73, 7.74, 6.88], [-6.62, 9.67, 7.1], [-4.72, 9.67, 8.94], [-10.39, 7.73, 9.67], [-6.61, 9.67, 11.82], [-8.5, 7.74, 11.86], [-8.5, 5.8, 14.05], [-6.61, 7.74, 14.74], [-8.5, 7.73, 16.45], [-6.6, 9.66, 17.14], [-10.37, 7.7, 19.5], [-4.73, 9.66, 19.37], [-0.95, 3.87, 6.88], [-2.84, 5.8, 7.1], [-0.95, 5.8, 8.94], [-2.84, 7.73, 9.67], [-2.83, 5.8, 11.82], [-4.72, 3.87, 11.86], [-0.94, 5.8, 14.05], [-2.83, 3.87, 14.74], [-4.72, 3.87, 16.41], [-2.83, 5.81, 17.05], [-2.83, 7.67, 19.3], [-1.03, 5.82, 19.43], [-4.73, 3.87, 6.88], [-6.62, 5.8, 7.1], [-4.72, 5.8, 8.94], [-6.61, 7.73, 9.67], [-6.61, 5.8, 11.82], [-4.72, 7.74, 11.86], [-4.72, 5.8, 14.05], [-2.83, 7.74, 14.74], [-4.72, 7.74, 16.41], [-6.59, 5.79, 17.19], [-6.59, 7.77, 19.31], [-4.66, 5.79, 19.36], [-8.5, 7.74, 6.88], [0.94, 1.93, 7.1], [-8.5, 9.67, 8.94], [0.94, 3.86, 9.67], [0.94, 1.93, 11.82], [2.83, 3.87, 11.86], [-8.5, 9.67, 14.05], [-10.39, 7.74, 14.74], [2.83, 3.87, 16.44], [0.93, 1.95, 17.19], [0.92, 3.84, 19.32], [-8.48, 9.64, 19.55], [2.83, 3.87, 6.88], [0.94, 5.8, 7.1], [-0.95, 1.93, 8.94], [-2.84, 3.86, 9.67], [0.94, 5.8, 11.82], [-0.94, 3.87, 11.86], [-0.94, 1.93, 14.05], [0.94, 3.87, 14.74], [-0.95, 3.86, 16.4], [0.93, 5.8, 17.2], [-2.83, 3.98, 19.38], [-0.92, 1.97, 19.35], [-8.05, 7.31, 36.41], [-6.84, 8.53, 35.56], [-7.65, 5.66, 35.55], [-9.67, 7.75, 35.55], [-6.31, 6.87, 34.21], [-8.46, 9.11, 34.21], [-5.59, 9.85, 34.22], [-9.67, 7.79, 32.92], [-6.8, 8.56, 32.92], [-7.67, 5.62, 32.91], [-5.11, 8.21, 31.67], [-8.05, 7.3, 31.66], [-8.5, 9.0, 30.41], [-6.37, 6.96, 30.41], [-5.49, 9.89, 30.41], [-6.79, 8.66, 29.09], [-9.76, 7.72, 29.1], [-7.58, 5.6, 29.09], [-6.37, 6.96, 27.78], [-5.49, 9.89, 27.78], [-8.5, 9.0, 27.78], [-8.03, 7.29, 26.42], [-5.11, 8.21, 26.56], [-6.79, 8.57, 25.3], [-7.65, 5.6, 25.29], [-9.7, 7.77, 25.33], [-6.32, 6.86, 23.96], [-8.46, 9.1, 24.0], [-5.6, 9.86, 23.97], [-9.67, 7.76, 22.75], [-6.86, 8.53, 22.71], [-7.66, 5.72, 22.68], [-8.1, 7.36, 21.64], [-3.01, 6.02, 36.41], [-1.8, 7.24, 35.56], [-2.61, 4.37, 35.55], [-4.64, 6.46, 35.55], [-1.28, 5.58, 34.21], [-3.43, 7.82, 34.21], [-4.33, 4.7, 34.22], [-4.64, 6.5, 32.92], [-1.76, 7.27, 32.92], [-2.63, 4.33, 32.91], [-3.85, 3.05, 31.67], [-3.01, 6.01, 31.66], [-3.46, 7.71, 30.41], [-1.33, 5.67, 30.41], [-4.23, 4.73, 30.41], [-1.75, 7.37, 29.09], [-4.72, 6.43, 29.1], [-2.54, 4.31, 29.09], [-1.33, 5.67, 27.78], [-4.23, 4.73, 27.78], [-3.46, 7.71, 27.78], [-3.0, 6.02, 26.42], [-3.86, 3.05, 26.57], [-1.76, 7.29, 25.29], [-2.62, 4.31, 25.31], [-4.66, 6.5, 25.29], [-1.27, 5.56, 23.99], [-3.43, 7.82, 23.95], [-4.33, 4.7, 23.96], [-4.6, 6.46, 22.7], [-1.8, 7.22, 22.7], [-2.6, 4.38, 22.72], [-2.99, 6.01, 21.65], [2.03, 4.73, 36.41], [-0.54, 2.09, 35.56], [2.42, 3.08, 35.55], [0.4, 5.17, 35.55], [-0.02, 0.42, 34.21], [-2.17, 2.66, 34.21], [0.71, 3.41, 34.22], [0.4, 5.21, 32.92], [-0.5, 2.12, 32.92], [2.41, 3.04, 32.91], [1.18, 1.76, 31.67], [2.03, 4.72, 31.66], [-2.2, 2.55, 30.41], [-0.07, 0.51, 30.41], [0.81, 3.44, 30.41], [-0.49, 2.21, 29.09], [0.32, 5.14, 29.1], [2.5, 3.02, 29.09], [-0.08, 0.51, 27.78], [0.81, 3.45, 27.78], [-2.2, 2.55, 27.78], [2.03, 4.72, 26.44], [1.19, 1.76, 26.57], [-0.5, 2.13, 25.33], [2.42, 3.02, 25.33], [0.37, 5.2, 25.31], [-0.02, 0.4, 24.02], [-2.16, 2.65, 23.98], [0.7, 3.41, 23.99], [0.45, 5.16, 22.71], [-0.54, 2.05, 22.74], [2.42, 3.09, 22.75], [2.05, 4.69, 21.69]], "largest_force_eV_per_A": 0.068}, "run_times": ["structure search with the learned potential PET-MAD and D3 (159 atoms): 246 s on 16 vCPUs (AMD EPYC).", "r²SCAN+rVV10 relaxation of a slab in our DFT code (159 atoms): 4,061 s on 16 vCPUs (AMD EPYC).", "r²SCAN+rVV10 relaxation of a slab in our DFT code, 2 runs (99 to 159 atoms): 780 to 3,016 s each on 16 vCPUs (AMD EPYC).", "r²SCAN+rVV10 single point of a slab in our DFT code (159 atoms): 1,101 s on 60 vCPUs (AMD EPYC).", "r²SCAN+rVV10 relaxation of a slab in our DFT code, 3 runs (60 to 159 atoms): 64 to 594 s each on 16 vCPUs (AMD EPYC, Intel Xeon).", "r²SCAN+rVV10 single point of a slab in our DFT code, 2 runs (60 atoms): 83 to 97 s each on 16 vCPUs (AMD EPYC, Intel Xeon).", "r²SCAN+rVV10 single point of a slab in our DFT code (99 atoms): 669 s on 16 vCPUs (Intel Xeon).", "r²SCAN+rVV10 single point of a slab in our DFT code (159 atoms): 353 s on 60 vCPUs (Intel Xeon)."]}